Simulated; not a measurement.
{"formula": "C5H7CdCl2N3O3", "space_group": "P-1", "property": "electric field gradients and quadrupole couplings", "method": {"name": "r²SCAN+rVV10", "program": "dft", "known_error": "In our tests on 74 crystals, 83 quadrupole couplings of various elements lay typically 10% from the measured ones, and within 25% four times in five, though small ones can be far off."}, "notes": ["The gradients are for atoms at rest. Vzz is the tensor's principal value of largest size. A coupling is the size of eQVzz/h, for the isotope's tabulated quadrupole moment Q (Stone, IAEA, INDC(NDS)-0833, 2021). A site's number counts its element's sites in the structure's order.", "Our tests had no ²H, and no ¹⁴N in a molecule. Where water or a CH₃, NH₃ or NH₄ group turns, a measured coupling is an average, and can be far smaller.", "The remaining notes are on the crystal's structure and ground state.", "The gap in r²SCAN+rVV10 is typically 20 to 30% too narrow, by our tests."], "caution": "Some of these results are doubtful; see the notes after them.", "structure": {"cell": {"a": 6.891, "b": 7.599, "c": 9.967, "alpha": 98.16, "beta": 98.75, "gamma": 110.4}, "sites": [["Cd", "2i", 0.2297, 0.0104, 0.4208], ["C", "2i", 0.1618, 0.9299, 0.1012], ["C", "2i", 0.3099, 0.5438, 0.7732], ["C", "2i", 0.3476, 0.1202, 0.1425], ["C", "2i", 0.4148, 0.6323, 0.6798], ["C", "2i", 0.4497, 0.2105, 0.0417], ["O", "2i", 0.0722, 0.8623, 0.1935], ["O", "2i", 0.1109, 0.8505, 0.9744], ["O", "2i", 0.2155, 0.4689, 0.1038], ["N", "2i", 0.3782, 0.6247, 0.9087], ["N", "2i", 0.3883, 0.1424, 0.9061], ["N", "2i", 0.4181, 0.2007, 0.2755], ["H", "2i", 0.0834, 0.3503, 0.0753], ["H", "2i", 0.1719, 0.4107, 0.7445], ["H", "2i", 0.2181, 0.5409, 0.1927], ["H", "2i", 0.2562, 0.0201, 0.873], ["H", "2i", 0.2975, 0.5599, 0.9829], ["H", "2i", 0.3631, 0.5734, 0.5695], ["H", "2i", 0.4621, 0.209, 0.8359], ["Cl", "2i", -0.0054, 0.2132, 0.4419], ["Cl", "2i", 0.45, 0.7816, 0.3768]], "relaxed_in": "r²SCAN+rVV10", "starting_structure": "a measured one from the Crystallography Open Database"}, "values": {"sites": {"Cd": {"Vzz_1e21_V_per_m2": -4.78, "asymmetry": 0.39}, "C1": {"Vzz_1e21_V_per_m2": 3.29, "asymmetry": 0.09}, "C2": {"Vzz_1e21_V_per_m2": -3.61, "asymmetry": 0.82}, "C3": {"Vzz_1e21_V_per_m2": 1.48, "asymmetry": 0.96}, "C4": {"Vzz_1e21_V_per_m2": -2.59, "asymmetry": 0.62}, "C5": {"Vzz_1e21_V_per_m2": 2.37, "asymmetry": 0.98}, "O1": {"Vzz_1e21_V_per_m2": -11.0, "asymmetry": 0.77, "isotope": "17O", "quadrupole_coupling_size_MHz": 6.79, "highest_NQR_line_MHz": 1.87}, "O2": {"Vzz_1e21_V_per_m2": -12.4, "asymmetry": 0.6, "isotope": "17O", "quadrupole_coupling_size_MHz": 7.67, "highest_NQR_line_MHz": 2.17}, "O3": {"Vzz_1e21_V_per_m2": -13.5, "asymmetry": 0.82, "isotope": "17O", "quadrupole_coupling_size_MHz": 8.38, "highest_NQR_line_MHz": 2.28}, "N1": {"Vzz_1e21_V_per_m2": 3.4, "asymmetry": 0.16, "isotope": "14N", "quadrupole_coupling_size_MHz": 1.68, "highest_NQR_line_MHz": 1.33}, "N2": {"Vzz_1e21_V_per_m2": -6.45, "asymmetry": 0.55, "isotope": "14N", "quadrupole_coupling_size_MHz": 3.19, "highest_NQR_line_MHz": 2.83}, "N3": {"Vzz_1e21_V_per_m2": -8.98, "asymmetry": 0.47, "isotope": "14N", "quadrupole_coupling_size_MHz": 4.44, "highest_NQR_line_MHz": 3.85}, "H1": {"Vzz_1e21_V_per_m2": 2.67, "asymmetry": 0.17, "isotope": "2H", "quadrupole_coupling_size_MHz": 0.184, "highest_NQR_line_MHz": 0.146}, "H2": {"Vzz_1e21_V_per_m2": 2.72, "asymmetry": 0.06, "isotope": "2H", "quadrupole_coupling_size_MHz": 0.188, "highest_NQR_line_MHz": 0.143}, "H3": {"Vzz_1e21_V_per_m2": 4.14, "asymmetry": 0.11, "isotope": "2H", "quadrupole_coupling_size_MHz": 0.286, "highest_NQR_line_MHz": 0.222}, "H4": {"Vzz_1e21_V_per_m2": 3.25, "asymmetry": 0.14, "isotope": "2H", "quadrupole_coupling_size_MHz": 0.225, "highest_NQR_line_MHz": 0.177}, "H5": {"Vzz_1e21_V_per_m2": 1.68, "asymmetry": 0.29, "isotope": "2H", "quadrupole_coupling_size_MHz": 0.116, "highest_NQR_line_MHz": 0.095}, "H6": {"Vzz_1e21_V_per_m2": 2.8, "asymmetry": 0.09, "isotope": "2H", "quadrupole_coupling_size_MHz": 0.194, "highest_NQR_line_MHz": 0.149}, "H7": {"Vzz_1e21_V_per_m2": 3.33, "asymmetry": 0.16, "isotope": "2H", "quadrupole_coupling_size_MHz": 0.23, "highest_NQR_line_MHz": 0.182}, "Cl1": {"Vzz_1e21_V_per_m2": -7.12, "asymmetry": 0.46, "Vzz_axis": "at 88° to its shortest bond (to Cd)", "isotope": "35Cl", "quadrupole_coupling_size_MHz": 14.1, "highest_NQR_line_MHz": 7.28}, "Cl2": {"Vzz_1e21_V_per_m2": -6.02, "asymmetry": 0.63, "Vzz_axis": "at 37° to the line to its nearest atom, an H", "isotope": "35Cl", "quadrupole_coupling_size_MHz": 11.9, "highest_NQR_line_MHz": 6.33}}}, "ground_state": {"method": "r²SCAN+rVV10", "program": "dft", "energy_above_hull_meV_per_atom": 142, "magnetic_order": "none"}, "notes_on_the_results": {"notes": ["By Löwdin's projections, Cl1's p orbital along the axis of Vzz holds 1.97 electrons, and the two across it 1.87 each on average; Cl2's p orbital along the axis of Vzz holds 1.94 electrons, and the two across it 1.87 each on average. These counts move charge from anions to cations, so they compare only between sites with like neighbours, and to about 0.03 electron. In our tests an imbalance of under 0.2 electron followed the gradient poorly.", "Where the asymmetry is near 1, Vzz's sign and axis say little."]}, "run_times": {"this_property": ["r²SCAN+rVV10 single point with electric field gradients (42 atoms, 96 k-points): 26 s on 16 vCPUs (AMD EPYC).", "r²SCAN+rVV10 single point (42 atoms, 96 k-points): 40 s on 16 vCPUs (AMD EPYC).", "Together these used 18 vCPU-minutes."]}}